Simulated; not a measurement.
{"formula": "Ge4Se3S", "space_group": "P-1", "property": "a dopant's or impurity's charge states, levels and formation energy", "of": {"defect": "I on S's site"}, "series": ["Guests on S's site in Ge4Se3S (P-1)", "I on S's site in different crystals"], "results": {"r²SCAN+rVV10": {"method": {"name": "r²SCAN+rVV10 supercell at one k-point, searched from several starting structures in PBEsol, corrected for its size, and set against HSE06's band edges, with the energies of the states that are stable or nearly so from a larger supercell of 144 atoms at four k-points", "program": "VASP 6.6.1 for the supercells and the alignment of the band edges, and our DFT code for the host's permittivities, gap in HSE06 and competing phases, with our own scripts for the search, the relaxations and the size correction", "known_error": "As it's run here, 16 levels of single donors were 0.12 eV from measured ones on average, or 39% of their mean depth. It gave no value for 4 more, which may be the harder ones. The tests of the method as it's run here weren't blind: the calculation, and our rules for which values count, were refined after results on those cases had been seen, though nothing was fitted to them. With earlier builds and no larger supercell, a blind test missed our pass mark on 20 donors, whose depths were 0.15 eV from measured ones on average (75% of the mean depth). Formation energies were checked only for 8 interstitial 3d metals in Si, and were 0.43 eV (16%) from measured ones on average, and mostly too low.", "formation_energies": "They are VASP's, all raised by 0.02 eV, which is our DFT code's difference from it on single points at a charge of +1, each with its own elements. That is because VASP's PAW files here are lighter."}, "values": {"host_band_gap_in_HSE06_eV": 1.46, "stable_charges": [1, 0], "further_charges_may_be_stable": true, "transition_levels": [{"charges": "+1/0", "rests_on": "a hydrogen-like model with r²SCAN's band mass", "above_valence_band_eV": 1.44, "below_conduction_band_eV": 0.01, "kind": "shallow donor"}], "formation_energy_with_fermi_level_at_valence_band_top_eV": {"+1": 0.83, "0": 2.27}, "formation_energy_with_fermi_level_in_mid_gap_eV": 1.55, "growth_for_these_energies": {"favours_the_defect": "most", "chemical_potentials_from_elements_at_0_K_eV": {"I": -1.06, "S": -0.6}, "in_equilibrium_with": ["the phases into which the crystal would decompose, in its place", "elemental Ge", "I₂ gas at 1000 K and 1 bar", "solid GeS₂ from the Materials Project"]}}, "bader_charges": {"method": "Bader's partition of r²SCAN+rVV10's density in our DFT code, on VASP's structures and spins, in units of e. They are usually much smaller than formal charges.", "by_the_cell's_charge": {"+1": {"guest": -0.34, "atom_that_it_replaces": -0.86, "nearest_neighbours": [{"element": "Ge", "count": 3, "mean_charge": 0.71, "in_the_perfect_crystal": 0.74}]}}}, "second_code": {"method": "Our DFT code repeated the stable states in r²SCAN+rVV10 as single points on VASP's structures and spins, with its own PAW files and its own energies of the elements. It then searched each for a lower electronic state, with the spin free and the atoms held. The structures, the band edges, any change in a larger supercell and any hydrogen-like estimate are taken from the first calculation, so those aren't checked.", "formation_energy_from_the_elements_in_mid_gap": {"VASP_eV": 1.07, "dft_eV": 1.09, "difference_as_percent": 1.7}, "search_by_charge": {"+1": "It found no state more than 0.05 eV lower."}}}, "HSE06": {"method": {"name": "HSE06 supercell at one k-point, with the atoms relaxed from where r²SCAN+rVV10 left them after a search in PBEsol, and corrected for its size, with r²SCAN+rVV10's changes of energy in a larger supercell of 144 atoms at four k-points", "program": "Our DFT code, after the semilocal runs in VASP 6.6.1, with our own scripts for the search, the relaxations and the size correction", "known_error": "As it's run here, 19 levels of single donors were 0.10 eV from measured ones on average, or 32% of their mean depth. It gave no value for 1 more, which may be the harder ones. The tests of the method as it's run here weren't blind: the calculation, and our rules for which values count, were refined after results on those cases had been seen, though nothing was fitted to them. With an earlier build of VASP, no larger supercell and the atoms held, a blind test missed our pass mark on 20 donors, whose depths were 0.13 eV from measured ones on average (59% of the mean depth)."}, "values": {"host_band_gap_eV": 1.47, "stable_charges": [1, 0], "further_charges_may_be_stable": true, "transition_levels": [{"charges": "+1/0", "rests_on": "a hydrogen-like model with r²SCAN's band mass", "above_valence_band_eV": 1.45, "below_conduction_band_eV": 0.01, "kind": "shallow donor"}]}}, "DD-RSH-CAM": {"method": {"name": "DD-RSH-CAM supercell at one k-point, with the atoms relaxed from where r²SCAN+rVV10 left them after a search in PBEsol, and corrected for its size, with r²SCAN+rVV10's changes of energy in a larger supercell of 144 atoms at four k-points", "program": "Our DFT code, after the semilocal runs in VASP 6.6.1, with our own scripts for the search, the relaxations and the size correction", "known_error": "As it's run here, 20 levels of single donors were 0.15 eV from measured ones on average, or 50% of their mean depth, and mostly too deep. The tests of the method as it's run here weren't blind: the calculation, and our rules for which values count, were refined after results on those cases had been seen, though nothing was fitted to them. With an earlier build of VASP, no larger supercell and the atoms held, a blind test missed our pass mark on 17 donors, whose depths were 0.19 eV from measured ones on average (79% of the mean depth)."}, "values": {"host_band_gap_eV": 1.41, "stable_charges": [1, 0], "further_charges_may_be_stable": true, "transition_levels": [{"charges": "+1/0", "rests_on": "a hydrogen-like model with r²SCAN's band mass", "above_valence_band_eV": 1.4, "below_conduction_band_eV": 0.01, "kind": "shallow donor"}]}}}, "agreement": "The functionals r²SCAN+rVV10, HSE06 and DD-RSH-CAM agree that this defect can turn positive (a donor level), and that it is stable at a charge of +1 and 0. A level counts here however deep it is, and needn't dope the crystal. Further charges may be stable in each. The one level that can be compared is (+1/0): r²SCAN+rVV10, HSE06 and DD-RSH-CAM make it shallow by the same hydrogen-like model, and differ by under 1% of the gap. These results aren't independent: the hybrids start from r²SCAN+rVV10's structures and spins, or from each other's, and try no other charge, and r²SCAN+rVV10 takes HSE06's band edges.", "formation_energy_from_the_elements_in_mid_gap": {"about": "The guest comes from its element at 0 K, and any atom that it replaces returns to its own, so no compound limits their chemical potentials. The Fermi level is in the middle of HSE06's gap, and each method has its own lowest charge there. The elements have r²SCAN's structures and magnetic orders in each method, but for weak moments and moves worth under 0.05 eV, and any change that r²SCAN found in a larger supercell is added in each. Unless it's noted otherwise, the r²SCAN and rev-vdW-DF2 values are VASP's, shifted by our DFT code's difference from it on single points in r²SCAN. The HSE06 value comes from the same code and supercells as its levels, with no dispersion forces. The rev-vdW-DF2 value comes from single points in VASP on r²SCAN's structures and spins, at each charge within 0.5 eV of the lowest in r²SCAN. HSE06's and rev-vdW-DF2's formation energies haven't been checked against measurements.", "r²SCAN+rVV10": {"program": "VASP, shifted towards our DFT code", "charge": 1, "energy_eV": 1.09}, "HSE06": {"program": "our DFT code", "charge": 1, "energy_eV": 0.99, "by_charge_with_fermi_level_at_valence_band_top_eV": {"+1": 0.25}}, "rev-vdW-DF2": {"program": "VASP, shifted towards our DFT code", "charge": 1, "energy_eV": 0.94}, "agreement": {"on_the_sign": "they agree", "spread_eV": 0.15, "spread_as_percent_of_the_mean_size": 15}}, "explaining_quantities": {"about": "These are for the first supercell, and the charges that came out stable, except those whose energy is only an estimate. Each functional relaxes from the last one's structure, and stops once it's predicted to gain under 8 meV more (16 in r²SCAN, after its first step), so distances may be a few hundredths of an Å off its own minimum, or still the last one's. One k-point can split bonds that should be equal, by as much as 6% for a soft centre in a narrow gap, and so a splitting of that size doesn't show a real distortion. A guest's move off its site may be false too. Orbitals are Kohn–Sham ones at the supercell's one k-point, which misses the band edges, and count from that functional's own valence-band top with no correction for the cell's charge, so they aren't transition levels. The nearest atoms needn't all be bonded.", "host_band_edges_on_r²SCAN+rVV10's_structure_with_the_mean_potentials_aligned": {"r²SCAN+rVV10": {"valence_band_top_eV": 0.0, "conduction_band_bottom_eV": 1.1}, "HSE06": {"valence_band_top_eV": -0.16, "conduction_band_bottom_eV": 1.3}}, "host_static_permittivity_in_r²SCAN_principal_values": [17.0, 17.6, 21.9], "r²SCAN+rVV10": {"moments_and_shares": "within VASP's atomic spheres", "nearest_atoms_of_the_replaced_atom_Å": {"Ge": [2.44, 2.44, 2.45]}, "by_charge": {"+1": {"nearest_atoms_Å": {"Ge": [2.81, 2.84, 3.29, 3.44]}, "guest_off_its_site_Å": 0.04, "largest_move_of_a_host_atom_Å": 0.85, "the_cell's_moment_μB": 0, "highest_filled_orbital": {"eV": -0.14, "percent_on_the_guest": 2}, "lowest_empty_orbital": {"eV": 1.17, "percent_on_the_guest": 1}}}}, "HSE06": {"moments_and_shares": "Hirshfeld's and Voronoi's, in our DFT code", "nearest_atoms_of_the_replaced_atom_Å": {"Ge": [2.43, 2.43, 2.43]}, "by_charge": {"+1": {"nearest_atoms_Å": {"Ge": [2.81, 2.83, 3.28, 3.44]}, "guest_off_its_site_Å": 0.06, "largest_move_of_a_host_atom_Å": 0.85, "the_cell's_moment_μB": 0, "highest_filled_orbital": {"eV": -0.13, "percent_on_the_guest": 2}, "lowest_empty_orbital": {"eV": 1.54, "percent_on_the_guest": 1}}}}, "DD-RSH-CAM": {"moments_and_shares": "Hirshfeld's and Voronoi's, in our DFT code", "nearest_atoms_of_the_replaced_atom_Å": {"Ge": [2.43, 2.44, 2.44]}, "by_charge": {"+1": {"nearest_atoms_Å": {"Ge": [2.81, 2.83, 3.28, 3.43]}, "guest_off_its_site_Å": 0.07, "largest_move_of_a_host_atom_Å": 0.86, "the_cell's_moment_μB": 0, "highest_filled_orbital": {"eV": -0.12, "percent_on_the_guest": 2}, "lowest_empty_orbital": {"eV": 1.5, "percent_on_the_guest": 1}}}}}, "structure": {"host": {"relaxed_in": "r²SCAN+rVV10", "relaxed_by": "our DFT code", "cell": {"a": 5.879, "b": 5.879, "c": 11.485, "alpha": 101.76, "beta": 102.22, "gamma": 100.71}, "sites": [["Ge", "2i", 0.1277, 0.246, 0.1248], ["Ge", "2i", 0.2418, 0.616, 0.6208], ["Ge", "2i", 0.2437, 0.8702, 0.3798], ["Ge", "2i", 0.3627, 0.2547, 0.8678], ["Se", "2i", 0.2075, 0.697, 0.1512], ["Se", "2i", 0.2975, 0.8064, 0.8498], ["Se", "2i", 0.3033, 0.2989, 0.3545], ["S", "2i", 0.1889, 0.2112, 0.6502]], "starting_structure": "an ordered model of a disordered alloy, made by putting other elements into a structure from the Materials Project or the Crystallography Open Database and relaxing it with the learned potential PET-OMat"}, "defect_in_r²SCAN+rVV10": {"supercell_vectors_Å": [[-11.759, 0.017, -0.021], [3.539, -2.952, -10.849], [-3.71, -11.548, 0.007]], "the_16_nearest_atoms_from_the_guest_by_charge_Å": {"+1": [["Ge", -0.1, 2.79, -0.28], ["Ge", -2.79, -0.42, -0.27], ["Ge", 0.75, -0.63, 3.15], ["Ge", 1.34, -1.16, -2.95], ["Ge", 1.03, -3.39, -0.28], ["Ge", 3.53, -0.43, -0.28], ["Se", -2.95, 0.01, 2.22], ["Se", -0.52, 2.93, 2.22], ["Se", 1.31, 1.38, -3.24], ["S", -1.04, -1.55, -3.28], ["Se", 2.42, 2.91, 0.01], ["Se", -2.43, -2.91, 0.01], ["Se", 3.08, -0.05, 2.25], ["Se", 0.61, -3.01, 2.27], ["Ge", -2.05, 1.81, -2.91], ["Se", -3.43, 2.84, -0.03]]}}}, "notes": {"on all the methods": ["Charges from +1 to −1 were calculated, in a supercell of 64 atoms whose images lie 11.8 Å apart. There, at one mean-value k-point, away from Γ, VASP relaxed 16 defect structures with PBEsol, and then, with r²SCAN+rVV10, the best at each charge that the defect held. A relaxation stops, often at its first step in the second functional, once it is predicted to gain under 4 meV more in the first or 8 meV in the second (16 after its first step), and that gain is counted. One that runs out of steps may have up to 50 meV left. The size correction (after Kumagai and Oba) uses a static permittivity of 17 to 22 by axis. Of the structures in PBEsol, 4 began from random distortions, at a charge of +1. Where PBEsol left other forms near the best there, the lowest few were relaxed in r²SCAN+rVV10 too. That stage found no clearly lower state that is counted.", "At a charge of −1 the extra electrons spread widely from each of the search's usual starting structures that settled in PBEsol, whose conduction band lies too low. So four distorted starting structures were relaxed again at a k-point where that band lies 0.48 eV higher. The lowest structure that kept those electrons localised wasn't the best at that charge back at the usual k-point. A DX centre isn't ruled out.", "Only the nearest neighbours are listed, so longer bonds may be left out.", "Every value leaves out spin–orbit coupling, which in r²SCAN+rVV10 hardly changes the host's gap.", "The host was relaxed with its symmetry kept. On a coarser k-mesh that both codes took, VASP's gap with the supercell's PAW files differs from our DFT code's in HSE06 by −0.006 eV (−0.4%), and in DD-RSH-CAM by +0.026 eV (+1.8%).", "DD-RSH-CAM's share of exact exchange comes from the electronic permittivity in r²SCAN, and wasn't made self-consistent. Fitted to the screening in the random-phase approximation on r²SCAN's bands, its inverse range is 1.24 Å⁻¹.", "The search can still miss a lower structure. In 91 settled defects of a random sample, twelve further random starting structures at each charge that they held lowered the least energy at some Fermi level by over 0.1 eV in 11, in r²SCAN's first supercell. The median of those falls was 0.4 eV (17% of the gap), and the largest 1.9 eV. Counting unstable charges too, 27 of 424 states fell by over 0.1 eV. This record's values include no such further random structures.", "To scale any error here, 0.1 eV is 6.9% of this crystal's gap in HSE06. The tests and other runs of ours that the methods' notes cite mostly used earlier builds of the programs."], "on r²SCAN+rVV10": ["Aligned by the mean electrostatic potential, HSE06's valence-band top lies 0.16 eV below r²SCAN+rVV10's, and its conduction-band bottom 0.19 eV above r²SCAN+rVV10's, whose gap is 1.10 eV with the supercell's settings. Unless it is said below, a deep level stays put while those edges move, so its depth changes by that edge's shift.", "With r²SCAN+rVV10, VASP also relaxed the states that are stable or nearly so in a larger supercell, of 144 atoms whose images lie 15.6 Å apart, and corrected them likewise. That changed their energies by +0.02 eV at +1. In that cell they and the perfect crystal were last relaxed with four k-points in place of one, which by itself changed their energies by up to 0.01 eV. The results include those changes, while the structures are the first cell's. Any other charge takes the change of the nearest one that was repeated. Counting from the valence-band top, the first cell alone gave (+1/0) shallow, about 0.011 eV from the conduction-band bottom by a hydrogen-like model.", "The level (+1/0) is shallow: no deeper state of its electron was found by a search that began in PBEsol, and a hydrogen-like model with a calculated band mass of 0.28 free-electron masses binds it by roughly 0.011 eV.", "At a charge of +1, it has 3 Ge at 2.81 to 3.29 Å, where S had 3 Ge at 2.44 Å, and one Ge atom has moved 0.9 Å away from the defect's site.", "These energies put the crystal 31 meV per atom above its competing phases of other formulas, so it is taken as level with them, which narrows the chemical potentials' range or fixes them.", "I₂ is taken as no richer than at 1000 K and 1 bar, and all else is at 0 K.", "The supercell's shape and volume were held, and the strain around this I reaches its images, so the formation energies may be too high or too low.", "The chemical potentials rest on energies at 0 K in r²SCAN+rVV10, by our DFT code, of the elements, the host and any competing phases, each relaxed within its symmetry and searched for lower magnetic states in small cells. Those phases were picked from lists of known and predicted crystals by earlier calculations and learned potentials' estimates, so one may have been missed. Unmeasured cells that seem to be only the host with a little of the guest weren't counted."], "on HSE06": ["Our DFT code then relaxed the perfect cell and two of the defect's structures in HSE06, on the same lattice but without dispersion forces. The perfect cell's atoms moved by up to 0.02 Å, which gained 0.02 eV, and the defect's structures were given the same moves beforehand. The valence-band top and the gap of 1.47 eV are HSE06's by our DFT code for the crystal's own cell, whose atoms were relaxed likewise, but on a k-mesh and with its symmetry kept. That widened the gap by 0.01 eV.", "At each structure's end our DFT code searched for a lower electronic state, with the net spin free. The atoms were held in that search, so it can miss a state that is lower only once they have moved. For the states that count it found none more than 0.03 eV lower.", "With r²SCAN+rVV10, VASP also relaxed the states that are stable or nearly so in a larger supercell, of 144 atoms whose images lie 15.6 Å apart, and corrected them likewise. That changed their energies by +0.02 eV at +1. In that cell they and the perfect crystal were last relaxed with four k-points in place of one, which by itself changed their energies by up to 0.01 eV. HSE06 wasn't run in that cell, and its energies at those charges are given the same changes. Any other charge takes the change of the nearest one that was repeated.", "As the Fermi level rises through the gap, the defect's charge goes from +1 to 0. (+1/0) is shallow: no deeper state of its electron was found, and a hydrogen-like model with a calculated band mass of 0.28 free-electron masses binds it by roughly 0.011 eV. No negative state was found to be stable in the gap.", "Counting from the valence-band top, the study from r²SCAN+rVV10's energies, in HSE06's gap of 1.46 eV on r²SCAN's structure, has (+1/0) shallow, about 0.011 eV from the conduction-band bottom by a hydrogen-like model.", "At a charge of +1, it has 3 Ge at 2.81 to 3.28 Å, where S had 3 Ge at 2.43 Å, and one Ge atom has moved 0.8 Å away from the defect's site.", "In HSE06 some of the charge is in a band at a charge of 0, so that state is left out.", "The defect's own relaxation in HSE06 gained 0.02 eV at +1.", "These further numbers aren't settled. A state at a charge of 0 isn't counted, since some of the charge is in a band. If it is counted, then by HSE06's own states, at +1 and 0, (+1/0) lies 0.10 eV below the conduction-band bottom. The energy of so spread an electron depends on the cell. At its one k-point, the perfect crystal's lowest empty level lies 0.14 eV above the conduction-band bottom, and the electron gains up to 0.09 eV by exchange with itself.", "A shallow level's depth isn't the hybrid's own, since the model takes the mass and permittivity that the study in r²SCAN used."], "on DD-RSH-CAM": ["Our DFT code then relaxed the perfect cell and two of the defect's structures in DD-RSH-CAM, on the same lattice but without dispersion forces. The perfect cell's atoms moved by up to 0.02 Å, which gained 0.01 eV, and the defect's structures were given the same moves beforehand. The valence-band top and the gap of 1.41 eV are DD-RSH-CAM's by our DFT code for the crystal's own cell, whose atoms were relaxed likewise, but on a k-mesh and with its symmetry kept. That hardly changed the gap. DD-RSH-CAM's share of exact exchange falls from 100% at short range to 8% at long range, which is the inverse of the crystal's electronic permittivity, and is half way between at 0.4 Å.", "At each structure's end our DFT code searched for a lower electronic state, with the net spin free. The atoms were held in that search, so it can miss a state that is lower only once they have moved. For the states that count it found none more than 0.03 eV lower.", "With r²SCAN+rVV10, VASP also relaxed the states that are stable or nearly so in a larger supercell, of 144 atoms whose images lie 15.6 Å apart, and corrected them likewise. That changed their energies by +0.02 eV at +1. In that cell they and the perfect crystal were last relaxed with four k-points in place of one, which by itself changed their energies by up to 0.01 eV. DD-RSH-CAM wasn't run in that cell, and its energies at those charges are given the same changes. Any other charge takes the change of the nearest one that was repeated.", "As the Fermi level rises through the gap, the defect's charge goes from +1 to 0. (+1/0) is shallow: no deeper state of its electron was found, and a hydrogen-like model with a calculated band mass of 0.28 free-electron masses binds it by roughly 0.011 eV. No negative state was found to be stable in the gap.", "Counting from the valence-band top, the study from r²SCAN+rVV10's energies, in HSE06's gap of 1.5 eV, has (+1/0) shallow, about 0.011 eV from the conduction-band bottom by a hydrogen-like model.", "At a charge of +1, it has 4 Ge at 2.81 to 3.43 Å, where S had 4 Ge at 2.43 to 3.45 Å, and one Ge atom has moved 0.9 Å away from the defect's site.", "In DD-RSH-CAM some of the charge is in a band at a charge of 0, so that state is left out.", "The defect's own relaxation in DD-RSH-CAM gained 0.02 eV at +1.", "These further numbers aren't settled. A state at a charge of 0 isn't counted, since some of the charge is in a band. If it is counted, then by DD-RSH-CAM's own states, at +1 and 0, (+1/0) lies 0.14 eV below the conduction-band bottom. The energy of so spread an electron depends on the cell. At its one k-point, the perfect crystal's lowest empty level lies 0.14 eV above the conduction-band bottom, and the electron gains up to 0.13 eV by exchange with itself.", "A shallow level's depth isn't the hybrid's own, since the model takes the mass and permittivity that the study in r²SCAN used."]}, "run_times": ["HSE06 single point, with a search for lower states, in our DFT code (64 atoms): 206 s on 8 vCPUs (AMD EPYC).", "HSE06 relaxation, with a search for lower states, in our DFT code, 3 runs (64 atoms): 131 to 578 s each on 8 vCPUs (AMD EPYC, Intel Xeon).", "HSE06 band edges of the host in our DFT code (16 atoms): 18 s on 16 vCPUs (AMD EPYC).", "HSE06 relaxation of the host's own cell in our DFT code (16 atoms): 236 s on 8 vCPUs (Intel Xeon).", "HSE06 band edges of the host in our DFT code (16 atoms): 35 s on 8 vCPUs (AMD EPYC).", "DD-RSH-CAM single point, with a search for lower states, in our DFT code (64 atoms): 311 s on 8 vCPUs (AMD EPYC).", "DD-RSH-CAM relaxation, with a search for lower states, in our DFT code, 3 runs (64 atoms): 286 to 543 s each on 8 vCPUs (AMD EPYC).", "DD-RSH-CAM band edges of the host in our DFT code (16 atoms): 32 s on 16 vCPUs (AMD EPYC).", "DD-RSH-CAM relaxation of the host's own cell in our DFT code (16 atoms): 495 s on 8 vCPUs (Intel Xeon).", "DD-RSH-CAM band edges of the host in our DFT code (16 atoms): 177 s on 8 vCPUs (Intel Xeon).", "HSE06 single point of a reference in our DFT code, 2 runs (4 to 32 atoms): 17 to 44 s each on 8 vCPUs (AMD EPYC).", "r²SCAN+rVV10 single point, with a search for lower states, in our DFT code, 2 runs (64 atoms): 94 to 227 s each on 8 vCPUs (AMD EPYC, Intel Xeon).", "r²SCAN+rVV10 single point of a reference in our DFT code, 2 runs (4 to 32 atoms): 4 to 9 s each on 8 vCPUs (AMD EPYC, Intel Xeon)."]}